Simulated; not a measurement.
{"formula": "K2SO3", "space_group": "P-3m1", "property": "spin–orbit splittings at the band edges", "method": {"name": "r²SCAN with spin–orbit coupling", "program": "dft", "known_error": "In our tests on 11 semiconductors with no atom heavier than tellurium, r²SCAN's split-off energies were typically 5% under the measured ones (in Carrier and Wei, arXiv:cond-mat/0403409), while its gaps are usually too narrow, and its spin splittings have had only one test against measurement (Sakano et al., arXiv:1205.3005)."}, "notes": ["The bands, and so the gap, were made self-consistent with spin–orbit coupling, with no atom moved.", "The crystal has an inversion, which with time reversal keeps every level twofold, so no band's spins are split.", "Coordinates of k are in the reciprocal axes of the conventional cell.", "The remaining notes are on the crystal's structure and ground state.", "The gap in r²SCAN is typically 20 to 30% too narrow, by our tests."], "values": {"r²SCAN_gap_without_the_coupling_eV": 5.36, "r²SCAN_gap_with_the_coupling_eV": 5.36, "valence_top_at": "near k = (0, 0, 0.33)", "conduction_bottom_at": "K", "valence_spin_splitting_meV": 0, "valence_spin_splitting_coefficient_α_eV_Å": 0, "conduction_spin_splitting_meV": 0, "conduction_spin_splitting_coefficient_α_eV_Å": 0}, "structure": {"cell": {"a": 5.945, "c": 6.953}, "sites": [["K", "1a", 0, 0, 0], ["K", "1b", 0, 0, 0.5], ["K", "2d", "1/3", "2/3", 0.1724], ["S", "2d", "1/3", "2/3", 0.6795], ["O", "6i", 0.1973, 0.8027, 0.7682]], "relaxed_in": "r²SCAN", "starting_structure": "a calculated one from the Materials Project"}, "ground_state": {"method": "r²SCAN", "program": "dft", "energy_above_hull_meV_per_atom": 86, "magnetic_order": "none"}, "notes_on_the_results": {"notes": ["Without the coupling, neither edge is a threefold level that lies clear of the other bands, so no split-off energy is given."]}, "run_times": {"this_property": ["r²SCAN+SOC single point with band energies (12 atoms, 4×4×4 k-mesh, with a search for the band edges over many further k-points): 9 s on 16 vCPUs (AMD EPYC)."]}}